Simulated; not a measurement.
{"formula": "BaZn2(AsO4)2", "space_group": "P2_1/c", "property": "point defect", "of": {"defect": "Al on Zn's site", "site": ["Zn", "4e", 0.0804, 0.6857, 0.0568]}, "method": {"name": "r²SCAN supercell at one k-point, searched from several starting structures in PBEsol, corrected for its size, and set against HSE06's band edges", "program": "VASP 6.6.1, with our DFT code for the band edges and the permittivity, and pydefect 0.10.1 for the correction"}, "notes": ["Charges from +1 to −1 were calculated, in a supercell of 104 atoms whose images lie 12.7 Å apart. There, at one mean-value k-point, away from Γ, VASP relaxed twelve defect structures with PBEsol, and then, with r²SCAN, the best at each charge that the defect held. A relaxation stops, often at its first step in the second functional, once it is predicted to gain under 4 meV more in the first or 8 meV in the second, and that gain is counted. One that runs out of steps may have up to 50 meV left. The size correction (after Kumagai and Oba) uses a static permittivity of 7.2 to 7.5 by axis. Of two sites it is on the one that is lowest at a charge of +1, by 0.02 eV in PBEsol. Its other charges were started only there, and on another site its levels may differ.", "The remaining notes are on the crystal's structure and ground state.", "The gap in r²SCAN is typically 20 to 30% too narrow, by our tests."], "caution": "Some of these results are doubtful; see the notes after them.", "values": {"host_band_gap_eV": 5.2, "stable_charges": null, "transition_levels": [{"charges": "+1/0", "above_valence_band_eV": null, "below_conduction_band_eV": null}, {"charges": "0/-1", "above_valence_band_eV": null, "below_conduction_band_eV": null}], "formation_energy_with_fermi_level_at_valence_band_top_eV": {"+1": -2.93, "0": null, "-1": 5.55}, "formation_energy_with_fermi_level_in_mid_gap_eV": -0.34, "growth_for_these_energies": {"favours_the_defect": "most", "chemical_potentials_from_elements_at_0_K_eV": {"Al": -5.81, "Zn": -1.87}, "in_equilibrium_with": ["solid As₂O₃ from the Materials Project", "solid ZnAl₂O₄ from the Materials Project", "solid Ba₃(AsO₄)₂ from the Materials Project", "solid BaAl₄As₂O₁₂ (structure by analogy)"]}, "unpaired_electrons": {"+1": 0, "0": 1, "-1": 0}}, "structure": {"cell": {"a": 8.831, "b": 10.027, "c": 9.405, "beta": 91.41}, "sites": [["Ba", "4e", 0.2491, 0.0855, 0.1097], ["Zn", "4e", 0.0804, 0.6857, 0.0568], ["Zn", "4e", 0.4291, 0.0758, 0.7194], ["As", "4e", 0.0598, 0.0861, 0.7431], ["As", "4e", 0.4476, 0.7007, 0.067], ["O", "4e", 0.0093, 0.0638, 0.3076], ["O", "4e", 0.06, 0.1958, 0.6081], ["O", "4e", 0.0547, 0.6308, 0.6226], ["O", "4e", 0.2364, 0.08, 0.8174], ["O", "4e", 0.282, 0.6424, 0.0018], ["O", "4e", 0.4195, 0.1942, 0.5594], ["O", "4e", 0.4383, 0.6381, 0.6206], ["O", "4e", 0.4903, 0.1032, 0.2959]], "relaxed_in": "r²SCAN", "starting_structure": "a measured one from the Crystallography Open Database"}, "ground_state": {"method": "r²SCAN", "program": "our DFT code", "energy_above_hull_meV_per_atom": 0, "magnetic_order": "none"}, "notes_on_the_results": {"notes": ["Aligned by the mean electrostatic potential, HSE06's valence-band top lies 0.90 eV below r²SCAN's, and its conduction-band bottom 0.44 eV above r²SCAN's, whose gap is 3.86 eV with the supercell's settings. Unless it is said below, a deep level stays put while those edges move, so its depth changes by that edge's shift.", "The charges' crossing (+1/−1) lies 4.24 eV above the valence-band top.", "At a charge of +1, it has 4 O at 1.76 Å, where Zn had 4 O at 1.92 to 1.96 Å. At a charge of −1, it has 4 O at 1.78 to 1.84 Å, where Zn had 4 O at 1.92 to 1.96 Å (of which 1 O is now 2.21 Å away), and lies 0.7 Å off the site, and 2 O atoms have moved 0.9 to 1.1 Å off their sites. At a charge of 0 the defect has the localised electron. 29% of its orbital is on one As, with 61% in all on three O nearby. The As's 4 bonds to O, of 1.69 to 1.72 Å, lengthen by between 0.05 and 0.16 Å. The As moves 0.32 Å relative to those neighbours.", "The following capture's numbers are only for information, and aren't settled, since the energy of one of its two charges isn't. At a charge of 0 the defect can capture a hole from the valence-band top, which frees 3.96 eV. The atoms then move, by 5.8 amu^½ Å in mass-weighted distance, and give 2.45 eV to phonons, so the emission peaks at 1.51 eV. Of that relaxation, 0.35 eV is the correction for the cell's size, mostly for the ions' polarisation beyond it. The motion and its forces are only those within the cell. By the forces that set off that motion, the phonons' mean energy is 47 meV, and so the Huang–Rhys factor is 52. That makes the band 0.80 eV wide at half its height in the cold, and 0.94 eV at 300 K. The two states' parabolas cross 0.23 eV up, which is the classical barrier to capture without light. Any error in HSE06's gap passes into these energies.", "At a charge of −1 the extra electrons spread widely from each of the search's usual starting structures that settled in PBEsol, whose conduction band lies too low. So four distorted starting structures were relaxed again at a k-point where that band lies 0.45 eV higher. The lowest structure that kept those electrons localised was relaxed in r²SCAN at the usual k-point, and kept them there too.", "At a charge of 0 the electron is loosely trapped. In our tests such ones came out up to 1.1 eV deeper than in HSE06, so that charge's energy and levels aren't settled.", "These numbers aren't settled, and are only for information. The charges that came out stable are +1, 0 and −1. With the Fermi level at the valence-band top, the formation energy came out at 1.03 eV at a charge of 0. A localised carrier's energy is from an orbital of the distorted cell without it, and moves with its band edge from r²SCAN to HSE06. Counted from the valence-band top, the runs put the level (+1/0) at 3.96 eV and the level (0/−1) at 4.52 eV.", "O₂ is taken as no richer than at 1000 K and 1 bar, and all else is at 0 K. With the Fermi level less than 2.93 eV above the valence-band top its energy is below zero, so it would form until it had pushed the Fermi level back.", "Only the nearest neighbours are listed, so longer bonds may be left out. HSE06 often makes so wide a gap too narrow, by a few tenths of an eV or, in the widest, by over 2 eV, so levels may lie further from one edge or both than is given, and one just inside the true gap may be missed. The edges' error also passes into the formation energies of charged states, and of those with a shallow or localised carrier."], "on_the_method": {"known_error": "Twenty donors' levels were 0.15 eV from measured ones on average, but the seven deeper than 0.1 eV were 0.4 off and the worst 1.4; formation energies were 0.5 eV off for Schottky and Frenkel pairs, nearly all in halides, and a like calculation of neutral oxygen vacancies was 0.8 eV off."}}, "run_times": {"this_property": ["Our DFT code, r²SCAN single point (52 atoms, 16 k-points): 13 s on 16 vCPUs (AMD EPYC).", "Our DFT code, HSE06 single point (52 atoms, 8 k-points): 4.2 min on 32 vCPUs (AMD EPYC).", "Our DFT code, r²SCAN single point with band energies (52 atoms, 24 k-points, bands at 4 k-points): 19 s on 16 vCPUs (AMD EPYC).", "Our DFT code, r²SCAN DFPT Γ-point phonons, permittivity and Born charges with their ground state (52 atoms, 16 k-points, further k-points of its own for the field's response): 4.8 min on 16 vCPUs (AMD EPYC).", "pydefect, finite-size charge corrections, 19 runs: 2 to 6 s each on 4 vCPUs (AMD EPYC), summing to 57 s.", "Its runs, timed or not, include those on the perfect crystal, and any on an element, but not those behind its hull of competing phases."]}}